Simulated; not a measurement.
{"formula": "Ti4Nb3", "space_group": "I4/mmm", "property": "altermagnetism and spin splitting", "method": {"name": "r²SCAN", "program": "dft", "known_error": "Its classing of a given order agreed with a second analysis for all 137 antiferromagnets in our tests, so it is as sure as the calculated order and structure."}, "notes": ["The remaining notes are on the crystal's structure and ground state.", "r²SCAN can give a metal moments that are too large, or that the real one lacks, and can choose the wrong order."], "caution": "The crystal's structure or ground state is in some doubt; see the notes after the results.", "structure": {"cell": {"a": 3.291, "c": 22.861}, "sites": [["Ti", "4e", 0, 0, 0.1444], ["Ti", "4e", 0, 0, 0.4311], ["Nb", "2a", 0, 0, 0], ["Nb", "4e", 0, 0, 0.2838]], "relaxed_in": "r²SCAN", "starting_structure": "a calculated one from the Alexandria database"}, "values": {"is_altermagnet": false, "largest_spin_moment_within_a_sphere_μB": 1.01}, "ground_state": {"method": "r²SCAN", "program": "dft", "energy_above_hull_meV_per_atom": 48, "magnetic_order": "antiferromagnetic"}, "notes_on_the_results": {"notes": ["In the calculated order, spins are opposed in all of the Ti2–Ti2 pairs at 3.15 Å and in all at 3.29 Å. An element's sites are numbered as they come in the structure. The real crystal's pattern can be another.", "It isn't an altermagnet, since a translation takes one spin's atoms to the other's, which makes the two spins' bands the same at every k-point. None of the orders that were searched is one.", "The remaining notes are on the crystal's structure and ground state.", "In its magnetic order, a distortion strains the crystal by up to 0.2%, which is averaged out in the structure that is given."]}}